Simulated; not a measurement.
{"material": "amorphous SiO₂/largely crystalline HfO₂ with an oxide layer of 50% B and 50% Ra", "family": "dipole layers between amorphous silica and largely crystalline hafnia", "design": {"dopant": "Ra", "codopant": "B", "share": 50}, "added_cations_1e14_per_cm2": {"B": 3.63, "Ra": 3.63}, "method": "Learned potentials made this structure. NEP89 quenched the two films, and PET-MAD relaxed them, and then, with every mass set to 25 u, melted the middle of the stack at 5000 K, held it at 3200 K for 4.5 ps, cooled it to 1400 K in 9 ps and then to 100 K, and relaxed it. r²SCAN at 500 eV (PAW, Γ point, dipole correction) then relaxed it for up to 12 steps, towards 0.12 eV/Å. Atoms tagged 0 stayed where the potentials put them, and those tagged 2 moved as one body. The undoped stacks' and crystalline oxides' values were calculated beforehand in the DFT code, with the same PAW files. A threshold shift is the vacuum step of a blank, which is the same stack with a layer of HfO₂, less this stack's.", "check_against_measurements": "This method missed its check: for six elements, differences between mean shifts were 0.32 V off, where 0.25 was allowed and predicting no change gives 0.44. That supports a large change's direction, and not its size. The other quantities are unchecked. No measured shift was compared for B. No measured shift was compared for Ra.", "limits": "There is no silicon channel, gate metal or fixed charge, and the layer was put at the interface by hand. The potentials have no explicit long-range electrostatics. PET-MAD's energies favour large dipoles more than r²SCAN's do, so it probably exaggerates differences between layers. The slab's free faces can set its gap. The melt's height is fixed by an assumed volume for each oxide, which the added thickness mostly repeats.", "note": "This is one small glass. Its step scatters from glass to glass by 0.6 to 1.2 V, depending on the layer, so only the mean of many is a prediction. A state's shares are as the DFT code divides it among the atoms, and another division would give other shares.", "zero_of_the_shifts": "The blank only adds HfO₂ to HfO₂, which should shift nothing, yet its vacuum step lies 0.26 ± 0.05 V from that of the stack with no layer, for an unknown cause. So the zero of these shifts is unsure by about that much, and those from the blank were mostly more negative than the measured ones.", "threshold_shift_of_all_cells_V": {"mean": -0.933, "standard_error": 0.08, "cells": 128, "mean_from_the_stack_with_no_layer": -0.669}, "r2SCAN": {"vacuum_step_hafnia_less_silica_eV": -1.305, "slab_gap_eV": 4.329, "highest_filled_state_shares": {"Si": 0.0, "O": 0.95, "Hf": 0.05, "B": 0.0, "Ra": 0.0}, "lowest_empty_state_shares": {"Si": 0.0, "O": 0.42, "Hf": 0.55, "B": 0.01, "Ra": 0.02}, "threshold_shift_V": -0.3, "largest_force_left_eV_per_angstrom": 0.085, "dopants": {"B": {"effective_coordination_number": 2.96, "oxygen_bond_angstrom": 1.383, "share_of_its_oxygens_on_Si": 0.25, "share_of_its_oxygens_on_Hf": 0.75}, "Ra": {"effective_coordination_number": 6.37, "oxygen_bond_angstrom": 2.836, "share_of_its_oxygens_on_Si": 0.09, "share_of_its_oxygens_on_Hf": 1.0}}, "Si_O_Si_bridges": 43, "oxygens_on_one_Si": 10, "O_O_bonds": 0}, "structure_from_the_learned_potentials": {"cell_angstrom": [10.5, 10.5, 30.0], "elements": "Si Si O O Si O O Si O Si Si Si O O O O Si Si O O O O Si O O O O O Si O Si O O O O O Si O Si O Si O O O O O O O O O Si O Si Si Si Si O Si O O O O O Si Si O O O O O O Si O Hf O Hf O O O O O O O O O Hf O Hf Hf O O O O O O Hf Hf O Hf Hf O O O O O O Hf Hf O Hf Hf Hf O O Hf O Hf O O Hf O Hf O O Hf Hf O Hf O O O O O O Hf O O O O Hf O Hf O O O B O Ra Ra O O O B Ra O B O O O B Ra O", "tags": "011000010001101000101101010110100101011010111000000101110001111011010101222121111121211212211212111121122221112122212222222212112221112211221111111111111111111111", "positions_angstrom": [[4.136, 7.156, 6.687], [6.788, 9.778, 12.168], [7.866, 9.188, 11.11], [8.192, 3.64, 9.005], [0.783, 10.255, 6.339], [3.46, 0.611, 9.371], [5.888, 6.121, 8.905], [5.21, 7.121, 12.445], [10.328, 5.417, 8.284], [1.398, 2.364, 6.832], [1.23, 7.497, 6.258], [10.071, 4.411, 14.54], [8.723, 6.949, 12.126], [1.045, 3.868, 6.408], [2.397, 2.713, 10.162], [9.166, 0.664, 9.204], [3.33, 0.616, 7.763], [4.938, 7.411, 9.302], [0.627, 5.538, 15.057], [4.761, 0.127, 7.224], [6.344, 1.11, 15.638], [8.755, 5.097, 13.872], [5.347, 4.935, 7.883], [3.294, 0.924, 11.93], [4.253, 4.158, 8.792], [5.84, 8.586, 12.767], [7.31, 9.97, 7.44], [1.467, 6.715, 10.118], [9.163, 8.218, 11.235], [4.71, 5.647, 6.568], [9.155, 3.921, 10.365], [0.608, 2.029, 8.213], [0.932, 1.259, 5.703], [1.036, 0.534, 10.392], [3.703, 7.352, 8.246], [2.945, 4.887, 11.078], [5.804, 9.42, 7.508], [4.805, 2.922, 11.171], [7.958, 5.601, 12.536], [8.168, 1.87, 7.058], [10.464, 1.465, 9.608], [9.794, 10.191, 6.935], [7.52, 10.382, 13.46], [5.907, 0.467, 11.478], [1.392, 6.065, 12.701], [0.265, 6.257, 5.814], [1.03, 7.616, 7.887], [5.348, 8.243, 6.44], [2.071, 10.156, 7.357], [5.714, 8.797, 9.012], [7.937, 3.423, 7.432], [9.881, 2.517, 10.668], [8.584, 0.428, 7.682], [2.511, 1.141, 10.531], [3.678, 3.711, 10.253], [1.444, 5.533, 11.201], [6.418, 3.913, 7.255], [10.377, 4.962, 6.721], [2.784, 7.264, 5.83], [4.671, 7.22, 10.904], [10.354, 8.961, 12.056], [8.037, 4.447, 11.41], [1.68, 8.685, 14.013], [0.256, 6.779, 9.052], [4.82, 1.528, 12.039], [6.387, 6.0, 12.755], [2.973, 2.084, 7.134], [9.564, 7.644, 9.758], [0.846, 8.879, 5.488], [10.491, 4.851, 10.777], [8.918, 4.305, 6.477], [0.402, 9.579, 13.459], [3.398, 0.43, 24.448], [10.018, 7.428, 22.985], [5.884, 2.179, 22.685], [7.612, 2.822, 16.295], [5.881, 5.678, 22.692], [4.472, 0.469, 20.841], [9.472, 3.71, 15.933], [6.31, 4.203, 16.829], [4.558, 7.554, 20.788], [7.253, 5.675, 18.922], [0.632, 9.176, 22.692], [9.865, 9.643, 18.726], [0.63, 5.679, 22.698], [0.317, 2.079, 16.543], [9.971, 1.643, 18.701], [2.105, 2.179, 24.077], [8.137, 10.09, 15.307], [8.646, 3.927, 24.453], [8.607, 2.184, 22.489], [9.882, 9.408, 14.695], [9.786, 0.424, 20.947], [3.36, 2.186, 22.493], [7.485, 2.448, 18.354], [10.017, 3.928, 22.982], [3.656, 2.33, 20.353], [5.072, 1.655, 13.651], [0.775, 3.445, 19.381], [8.378, 1.925, 20.281], [5.882, 9.177, 22.689], [2.838, 6.709, 16.475], [9.856, 3.646, 20.86], [3.358, 9.176, 22.496], [3.396, 3.928, 24.451], [8.604, 5.677, 22.496], [2.104, 5.677, 24.081], [5.558, 9.326, 20.019], [4.636, 2.498, 18.649], [8.704, 9.196, 20.388], [2.103, 9.177, 24.08], [2.201, 6.806, 14.315], [8.646, 0.431, 24.443], [8.645, 7.428, 24.455], [7.352, 9.177, 24.077], [2.266, 6.825, 18.874], [10.02, 0.429, 22.976], [6.205, 3.927, 24.502], [3.355, 5.677, 22.495], [7.354, 2.179, 24.073], [3.395, 7.427, 24.45], [4.77, 0.429, 22.978], [6.207, 0.43, 24.503], [0.955, 3.927, 24.509], [3.553, 5.797, 20.302], [7.352, 5.677, 24.08], [7.173, 8.305, 19.55], [6.154, 3.932, 18.89], [0.957, 0.429, 24.503], [0.955, 7.43, 24.512], [6.204, 7.429, 24.505], [1.369, 3.381, 17.488], [7.821, 8.49, 16.308], [0.922, 0.313, 17.423], [4.767, 3.928, 22.977], [8.606, 9.174, 22.494], [4.78, 4.174, 20.706], [2.296, 4.209, 20.332], [0.632, 2.18, 22.689], [4.767, 7.426, 22.979], [7.217, 0.26, 20.335], [8.688, 5.412, 20.267], [9.609, 7.373, 20.773], [1.948, 1.672, 19.75], [0.555, 0.716, 13.177], [6.194, 1.861, 14.426], [4.173, 5.671, 18.304], [3.868, 0.857, 16.715], [10.188, 7.138, 17.177], [8.978, 1.181, 16.198], [1.56, 1.767, 15.025], [7.067, 2.86, 14.308], [10.394, 0.335, 18.336], [2.056, 9.481, 20.135], [7.392, 3.7, 20.53], [3.05, 6.405, 17.799], [0.142, 3.096, 13.675], [10.088, 5.124, 18.87], [4.535, 9.431, 18.412], [0.777, 1.858, 13.893], [5.922, 6.84, 16.551], [4.059, 6.814, 13.56]]}, "structure_after_r2SCAN": {"cell_angstrom": [10.5, 10.5, 30.0], "elements": "Si Si O O Si O O Si O Si Si Si O O O O Si Si O O O O Si O O O O O Si O Si O O O O O Si O Si O Si O O O O O O O O O Si O Si Si Si Si O Si O O O O O Si Si O O O O O O Si O Hf O Hf O O O O O O O O O Hf O Hf Hf O O O O O O Hf Hf O Hf Hf O O O O O O Hf Hf O Hf Hf Hf O O Hf O Hf O O Hf O Hf O O Hf Hf O Hf O O O O O O Hf O O O O Hf O Hf O O O B O Ra Ra O O O B Ra O B O O O B Ra O", "tags": "011000010001101000101101010110100101011010111000000101110001111011010101222121111121211212211212111121122221112122212222222212112221112211221111111111111111111111", "positions_angstrom": [[4.136, 7.156, 6.687], [6.715, 9.836, 12.08], [7.78, 9.239, 11.011], [8.192, 3.64, 9.005], [0.783, 10.255, 6.339], [3.46, 0.611, 9.371], [5.888, 6.121, 8.905], [5.106, 7.191, 12.421], [10.328, 5.417, 8.284], [1.398, 2.364, 6.832], [1.23, 7.497, 6.258], [9.86, 4.618, 14.61], [8.601, 6.993, 12.016], [1.045, 3.868, 6.408], [2.364, 2.713, 10.12], [9.166, 0.664, 9.204], [3.33, 0.616, 7.763], [4.938, 7.411, 9.302], [0.426, 5.75, 15.04], [4.761, 0.127, 7.224], [6.189, 1.287, 15.599], [8.608, 5.208, 13.798], [5.347, 4.935, 7.883], [3.23, 0.939, 11.914], [4.253, 4.158, 8.792], [5.766, 8.653, 12.682], [7.31, 9.97, 7.44], [1.443, 6.733, 10.137], [9.074, 8.271, 11.164], [4.71, 5.647, 6.568], [9.122, 3.927, 10.376], [0.608, 2.029, 8.213], [0.932, 1.259, 5.703], [1.013, 0.529, 10.373], [3.703, 7.352, 8.246], [2.893, 4.884, 11.059], [5.804, 9.42, 7.508], [4.756, 2.944, 11.145], [7.823, 5.662, 12.454], [8.168, 1.87, 7.058], [10.45, 1.482, 9.61], [9.794, 10.191, 6.935], [7.43, 10.491, 13.352], [5.82, 0.509, 11.387], [1.333, 6.018, 12.711], [0.265, 6.257, 5.814], [1.03, 7.616, 7.887], [5.348, 8.243, 6.44], [2.071, 10.156, 7.357], [5.714, 8.797, 9.012], [7.937, 3.423, 7.432], [9.865, 2.529, 10.677], [8.584, 0.428, 7.682], [2.48, 1.144, 10.506], [3.637, 3.721, 10.234], [1.402, 5.536, 11.203], [6.418, 3.913, 7.255], [10.377, 4.962, 6.721], [2.784, 7.264, 5.83], [4.579, 7.245, 10.872], [10.204, 9.051, 12.035], [7.976, 4.466, 11.376], [1.534, 8.776, 13.919], [0.256, 6.779, 9.052], [4.75, 1.551, 11.999], [6.258, 6.044, 12.653], [2.973, 2.084, 7.134], [9.56, 7.684, 9.715], [0.846, 8.879, 5.488], [10.445, 4.872, 10.762], [8.918, 4.305, 6.477], [0.253, 9.69, 13.428], [2.9, 0.797, 24.368], [9.52, 7.794, 22.904], [5.386, 2.545, 22.604], [7.335, 3.107, 16.28], [5.384, 6.044, 22.612], [3.994, 0.821, 20.763], [9.174, 4.048, 16.007], [6.038, 4.516, 16.744], [4.08, 7.898, 20.728], [6.791, 6.042, 18.886], [0.135, 9.543, 22.612], [9.425, 10.034, 18.635], [0.132, 6.045, 22.618], [0.106, 2.386, 16.401], [9.548, 2.028, 18.605], [1.607, 2.546, 23.996], [7.994, 10.361, 15.234], [8.149, 4.294, 24.373], [8.109, 2.55, 22.409], [9.756, 9.581, 14.688], [9.32, 0.79, 20.865], [2.862, 2.552, 22.412], [7.035, 2.702, 18.285], [9.52, 4.295, 22.901], [3.184, 2.678, 20.281], [4.958, 1.708, 13.596], [0.321, 3.785, 19.28], [7.929, 2.274, 20.188], [5.385, 9.544, 22.609], [2.618, 6.897, 16.372], [9.403, 4.002, 20.783], [2.861, 9.543, 22.416], [2.898, 4.294, 24.371], [8.107, 6.044, 22.416], [1.606, 6.043, 24.001], [5.107, 9.67, 20.003], [4.202, 2.843, 18.597], [8.262, 9.557, 20.281], [1.606, 9.543, 24.0], [2.078, 6.919, 14.284], [8.149, 0.797, 24.363], [8.147, 7.794, 24.374], [6.855, 9.543, 23.997], [1.926, 7.09, 18.713], [9.523, 0.795, 22.896], [5.707, 4.293, 24.422], [2.857, 6.044, 22.414], [6.857, 2.546, 23.993], [2.897, 7.794, 24.369], [4.273, 0.795, 22.898], [5.71, 0.796, 24.422], [0.457, 4.293, 24.428], [3.118, 6.107, 20.236], [6.855, 6.043, 23.999], [6.713, 8.658, 19.476], [5.71, 4.256, 18.758], [0.46, 0.796, 24.422], [0.457, 7.797, 24.432], [5.707, 7.795, 24.425], [1.073, 3.684, 17.426], [7.627, 8.829, 16.273], [0.6, 0.679, 17.454], [4.269, 4.294, 22.897], [8.109, 9.541, 22.414], [4.324, 4.509, 20.669], [1.83, 4.561, 20.251], [0.135, 2.546, 22.609], [4.27, 7.792, 22.898], [6.762, 0.605, 20.278], [8.254, 5.766, 20.167], [9.17, 7.743, 20.692], [1.477, 2.02, 19.73], [0.431, 0.84, 13.147], [6.029, 2.02, 14.396], [3.827, 5.862, 18.264], [3.638, 1.17, 16.671], [9.94, 7.495, 17.058], [8.786, 1.49, 16.083], [1.499, 1.761, 15.048], [6.82, 3.086, 14.279], [9.99, 0.724, 18.266], [1.585, 9.785, 20.027], [6.946, 4.044, 20.408], [2.747, 6.598, 17.706], [-0.031, 3.154, 14.0], [9.645, 5.466, 18.779], [4.166, 9.686, 18.353], [0.681, 1.901, 13.964], [5.644, 7.38, 16.846], [3.938, 6.954, 13.526]]}, "run_times": ["melt and quench of 2 cells with the learned potential PET-MAD, 64 runs (162 atoms): 3,363 to 5,382 s each on 4 vCPUs (AMD EPYC).", "r²SCAN relaxation, 128 runs (162 atoms): 277 to 1,927 s each on 16 vCPUs (AMD EPYC, Intel Xeon).", "HSE06 single point, 4 runs (162 atoms): 402 to 919 s each on 16 vCPUs (AMD EPYC, Intel Xeon)."]}